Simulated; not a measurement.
{"formula": "ScCrAsO6", "space_group": "P4_2nm", "property": "band gap", "method": {"name": "HSE06, without phonons or spin–orbit coupling", "program": "dft", "known_error": "In our tests on 44 magnetic insulators of 3d metals, HSE06 missed the measured gap, mostly an edge of absorption, by 0.7 eV on average, and was usually too wide."}, "notes": ["HSE06 can hold up moments and open a false gap in a compound that is really a metal, as many with one d electron or a mixed valence are.", "Coordinates of k are in the reciprocal axes of the conventional cell.", "The remaining notes are on the crystal's structure and ground state.", "r²SCAN+U can choose the wrong magnetic order, or give one to a crystal that really has none."], "structure": {"cell": {"a": 4.52, "c": 8.909}, "sites": [["Sc", "2a", 0, 0, 0], ["Cr", "2a", 0, 0, 0.3289], ["As", "2a", 0, 0, 0.6628], ["O", "4c", 0.1802, 0.1802, 0.5027], ["O", "4c", 0.2007, 0.2007, 0.8146], ["O", "4c", 0.2135, 0.2135, 0.1725]], "relaxed_in": "r²SCAN+U (U = 1 eV on Cr)", "starting_structure": "a calculated one from the Alexandria database"}, "values": {"band_gap_eV": 1.64, "gap_type": "direct", "valence_top_at": "Γ", "conduction_bottom_at": "Γ", "least_direct_gap_eV": 1.64, "sizes_of_the_largest_moments_within_atomic_spheres_μB": {"Cr": 1.74}}, "ground_state": {"method": "r²SCAN+U", "program": "dft", "energy_above_hull_meV_per_atom": 135, "band_gap_eV": 0.35, "magnetic_order": "ferromagnetic"}, "notes_on_the_results": {"notes": ["Both edges belong to the majority spin.", "The conduction bands are as low at a point near k = (0.2, 0, 0), to within 0.01 eV."]}, "run_times": {"this_property": ["HSE06 single point with band energies (18 atoms, 75 k-points, bands at 5 k-points, spin-polarised): 1.8 min on 16 vCPUs (AMD EPYC)."]}}